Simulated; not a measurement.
{"formula": "MgNbOsAl", "space_group": "F-43m", "property": "Bader charges", "method": {"name": "r²SCAN, with Bader's analysis of the density", "program": "our DFT code", "known_error": "In our tests on over 100 crystals, our DFT code's and VASP's mean charges of an element differed by 0.01 e in the median, and by about 0.3 e at most, in perchlorates, where our DFT code's match a calculation with all the electrons."}, "notes": ["A Bader charge is not an oxidation state: in a salt it's usually smaller, and in an alloy it also counts how the atoms share the space.", "Our own script averages the atoms' charges, and gives any maximum of the density on a bond between two like atoms of a non-metal or metalloid to those atoms.", "The values leave out spin–orbit coupling.", "The remaining notes are on the crystal's structure and ground state.", "In an intermetallic compound, boride, carbide or silicide of a transition metal, the gap in r²SCAN can be too wide as well as too narrow."], "values": {"mean_charges_e": {"Mg": 1.57, "Nb": 0.76, "Os": -3.7, "Al": 1.37}, "mean_basin_volumes_Å3": {"Mg": 5.1, "Nb": 15.7, "Os": 32.5, "Al": 8.9}}, "structure": {"cell": {"a": 6.285}, "sites": [["Mg", "4a", 0, 0, 0], ["Nb", "4c", 0.25, 0.25, 0.25], ["Os", "4b", 0.5, 0.5, 0.5], ["Al", "4d", 0.75, 0.75, 0.75]], "relaxed_in": "r²SCAN", "starting_structure": "a calculated one from the Open Quantum Materials Database"}, "ground_state": {"method": "r²SCAN", "program": "our DFT code", "energy_above_hull_meV_per_atom": 6, "magnetic_order": "none"}, "run_times": {"this_property": ["Our DFT code, r²SCAN single point with Bader charges (4 atoms, 9×9×9 k-mesh): 14 s on 4 vCPUs (Intel Xeon)."]}}